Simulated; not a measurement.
{"formula": "KIO4", "space_group": "I4_1/a", "property": "point defect", "of": {"defect": "K vacancy"}, "method": {"name": "r²SCAN supercell at one k-point, searched from several starting structures in PBEsol, corrected for its size, and set against HSE06's band edges", "program": "VASP 6.6.1, with our DFT code for the band edges and the permittivity, and pydefect 0.10.1 for the correction", "known_error": "This sort of defect wasn't checked systematically, but donors' levels deeper than 0.1 eV were 0.4 eV from measured ones on average, and anion vacancies' 0.6 eV, and localised holes were up to 0.8 eV too deep; formation energies were 0.5 eV off for Schottky and Frenkel pairs, nearly all in halides, and a like calculation of neutral oxygen vacancies was 0.8 eV off."}, "notes": ["Charges from +3 to −1 were calculated, in a supercell of 60 atoms whose images lie 11.0 Å apart. There, at one mean-value k-point, away from Γ, VASP relaxed 15 defect structures with PBEsol, and then, with r²SCAN, the best at each charge that the defect held. A relaxation stops, often at its first step in the second functional, once it is predicted to gain under 4 meV more in the first or 8 meV in the second, and that gain is counted. One that runs out of steps may have up to 50 meV left. The size correction (after Kumagai and Oba) uses a static permittivity of 5.4 to 5.9 by axis.", "The remaining notes are on the crystal's structure and ground state.", "The gap in r²SCAN is typically 20 to 30% too narrow, by our tests."], "caution": "Some of these results are doubtful; see the notes after them.", "structure": {"origin_choice": 2, "cell": {"a": 5.746, "c": 12.481}, "sites": [["K", "4a", 0, 0.25, 0.125], ["I", "4b", 0, 0.25, 0.625], ["O", "16f", 0.1334, 0.0314, 0.7046]], "relaxed_in": "r²SCAN", "starting_structure": "a calculated one from the Materials Project"}, "values": {"host_band_gap_eV": 4.44, "stable_charges": [0, -1], "further_charges_may_be_stable": true, "transition_levels": [{"charges": "0/-1", "above_valence_band_eV": 1.81, "below_conduction_band_eV": 2.62, "kind": "hole localised at the defect"}], "formation_energy_with_fermi_level_at_valence_band_top_eV": {"0": 2.46, "-1": 4.27}, "formation_energy_with_fermi_level_in_mid_gap_eV": 2.05, "growth_for_these_energies": {"chemical_potentials_from_elements_at_0_K_eV": {"K": -3.91}, "in_equilibrium_with": ["the phases into which the crystal would decompose, in its place", "I₂ gas at 1000 K and 1 bar", "solid KIO₃ from the Materials Project"]}, "opposite_growth": {"chemical_potentials_from_elements_at_0_K_eV": {"K": -3.27}, "in_equilibrium_with": ["the phases into which the crystal would decompose, in its place", "solid KIO₃ from the Materials Project", "solid K₄I₂O₉ from the Materials Project"], "adds_to_formation_energy_eV": 0.65}, "unpaired_electrons": {"0": 1, "-1": 0}, "capture_of_a_carrier": {"charge_before": 0, "captures": "electron", "zero_phonon_line_eV": 2.63, "relaxation_energy_eV": 1.89, "mean_phonon_energy_meV": 47, "huang_rhys_factor": 40.3, "classical_barrier_to_nonradiative_capture_eV": 0.07, "emission_peak_if_radiative_eV": null, "emission_width_at_300_K_eV": null}}, "ground_state": {"method": "r²SCAN", "program": "our DFT code", "energy_above_hull_meV_per_atom": 78, "magnetic_order": "none"}, "notes_on_the_results": {"notes": ["Aligned by the mean electrostatic potential, HSE06's valence-band top lies 0.85 eV below r²SCAN's, and its conduction-band bottom 0.45 eV above r²SCAN's, whose gap is 3.14 eV with the supercell's settings. These values leave out spin–orbit coupling, which hardly changes the ground state's gap. Unless it is said below, a deep level stays put while those edges move, so its depth changes by that edge's shift.", "At the level (0/−1) the hole is localised on a single O (one with 1 I and 1 K neighbours). Its energy is taken from the orbital that it empties, in the distorted cell with that orbital filled, since r²SCAN would spread it out, and moves with the valence-band top from r²SCAN to HSE06. It isn't known whether the defect can turn positive, since no starting structure put a second hole into the first one's distortion.", "At a charge of −1, its 8 nearest O (at first 2.78 to 2.84 Å away) move about 0.05 Å outwards. At a charge of 0 the defect has the localised hole. 78% of its orbital is on one O, with 15% on another O nearby. The first O's bond to I, of 1.77 Å, lengthens by 0.10 Å, and its bond to K, of 2.79 Å, lengthens by 0.22 Å. A bond forms between one I and one O, which close from 3.24 to 2.31 Å.", "By these energies the crystal can't form from I₂ and O₂ at 1000 K and 1 bar (−1.06 eV for I and −1.10 eV for O), so, of the growths that its competing phases allow, the one that needs the least of those gases is taken, whether or not it is the best. These energies put the crystal 73 meV per atom above its competing phases of other formulas, so it is taken as level with them, which narrows the chemical potentials' range or fixes them.", "At a charge of 0 the defect can capture an electron from the conduction-band bottom, which frees 2.63 eV. The atoms then move, by 7.2 amu^½ Å in mass-weighted distance, and give 1.89 eV to phonons, so the emission peaks at 0.74 eV. Of that relaxation, 0.38 eV is the correction for the cell's size, mostly for the ions' polarisation beyond it. The motion and its forces are only those within the cell. By the forces that set off that motion, the phonons' mean energy is 47 meV, and so the Huang–Rhys factor is 40. That makes the band 0.70 eV wide at half its height in the cold, and 0.83 eV at 300 K. The two states' parabolas cross 0.07 eV up, which is the classical barrier to capture without light. Any error in HSE06's gap passes into these energies. Stiff modes rule the phonons' mean energy, so the Huang–Rhys factor is a lower bound. By these energies so much of what the capture frees goes to phonons that it would hardly give light, so its peak and width are only for information. In our tests in GaN, this method's emission peaks were 0.15 to 0.9 eV too low.", "At a charge of +1, r²SCAN's own state would be stable. It is left out, since this method can't put a further hole's energy on the same footing as the trapped first one's, so the defect may well turn positive.", "These further numbers aren't settled. A state at a charge of +1 isn't counted, since this method can't put a further, loosely held hole on the same footing as the trapped first one. If it is counted, then by r²SCAN's own states, at +3, +2, +1, 0 and −1, without the trapped one, (+1/0) lies 1.24 eV above the valence-band top.", "By this method a hole also traps itself in the perfect crystal, by 1.07 eV, so no more than the rest of its depth binds it to the defect.", "With the Fermi level less than 0.17 eV below the conduction-band bottom its energy is below zero, so it would form until it had pushed the Fermi level back. No growth is in equilibrium with so unstable a crystal. Its own atoms' chemical potentials are on average 0.07 eV higher than those that are used, and one element's may be many times that, which would shift the formation energies, but not the levels.", "HSE06 often makes so wide a gap too narrow, by a few tenths of an eV or, in the widest, by over 2 eV, so levels may lie further from one edge or both than is given, and one just inside the true gap may be missed. The edges' error also passes into the formation energies of charged states, and of those with a shallow or localised carrier."]}, "run_times": {"this_property": ["Our DFT code, r²SCAN single point (12 atoms, 4×4×4 k-mesh): 11 s on 4 vCPUs (Intel Xeon).", "Our DFT code, HSE06 single point with band energies (12 atoms, 32 k-points, bands at 1 k-point): 17 s on 16 vCPUs (AMD EPYC).", "Our DFT code, r²SCAN single point with band energies (12 atoms, 5×5×5 k-mesh, bands at 4 k-points): 13 s on 4 vCPUs (Intel Xeon).", "Our DFT code, r²SCAN DFPT Γ-point phonons, permittivity and Born charges with their ground state (12 atoms, 4×4×4 k-mesh, further k-points of its own for the field's response): 17 s on 16 vCPUs (AMD EPYC).", "pydefect, finite-size charge corrections, 23 runs: 2 to 3 s each on 4 vCPUs (AMD EPYC), summing to 49 s.", "Its runs, timed or not, include those on the perfect crystal, and any on an element, but not those behind its hull of competing phases."]}}